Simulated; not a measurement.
{"formula": "LuFeO3", "space_group": "Pnma", "property": "an insulator's band gap by Slater's half-occupation idea, a semilocal stand-in for GW", "method": {"name": "the DFT-1/2 method, starting from the crystal as relaxed in r²SCAN+U (U = 2.5 eV on Fe)", "program": "VASP 6.6.1; Quantum ESPRESSO 7.5 for the free atoms' tabulated potentials", "run_in": "PBEsol-1/2", "in_general": "Ferreira, Marques and Teles's method (2008) adds to PBEsol the change in an atom's potential on losing half an electron, cut off to give the widest gap. It is self-consistent, without spin–orbit coupling. Against Tran and Blaha's measured gaps (2017), ours average 0.3 eV too wide for 32 semiconductors (at worst 1.0), and too narrow for five wide-gap oxides (0.5), seven wide-gap halides (1.0), and copper(I) oxide and halides (0.9). Quantum ESPRESSO's atomic code gives that change in the potential, and VASP the levels. Our own scripts trim the change, add it to the PAW data, choose the shells and radii, and find the band edges.", "caveats": ["The method is poor for magnets. In our tests the gaps of Fe₂O₃, MnO and NiO lay 0.6, 1.6 and 3.3 eV under the measured ones, Cr₂O₃'s wasn't widened, and CoO's and EuO's stayed closed. Both spins have the same correction here, but Doumont, Tran and Blaha (2019) did little better on the first five with one that depends on the spin. It can also err the other way: ferromagnetic GdN got a least direct gap of 1.9 eV, for a measured optical gap of 0.9 (Trodahl et al., 2007).", "Its base functional and its rule for d shells were kept here partly because the alternatives overshot measured gaps further, and this crystal may have been among those compared."]}, "notes": ["The method is poor for magnets. In our tests the gaps of Fe₂O₃, MnO and NiO lay 0.6, 1.6 and 3.3 eV under the measured ones, Cr₂O₃'s wasn't widened, and CoO's and EuO's stayed closed. Both spins have the same correction here, but Doumont, Tran and Blaha (2019) did little better on the first five with one that depends on the spin. It can also err the other way: ferromagnetic GdN got a least direct gap of 1.9 eV, for a measured optical gap of 0.9 (Trodahl et al., 2007)."], "caution": "Some of these results are doubtful; see the notes after them.", "values": {"band_gap_in_PBEsol-1/2_in_eV": 1.63, "excess_of_the_least_direct_gap_over_the_band_gap_in_PBEsol-1/2_in_eV": 0}, "structure": {"cell": {"a": 5.553, "b": 7.588, "c": 5.204}, "sites": [["Lu", "4c", 0.0717, 0.25, 0.478], ["Fe", "4a", 0, 0, 0], ["O", "4c", 0.4519, 0.25, 0.6244], ["O", "8d", 0.1933, 0.5633, 0.6896]], "relaxed_in": "r²SCAN+U (U = 2.5 eV on Fe)", "starting_structure": "a measured one from the Crystallography Open Database"}, "notes_on_the_results": {"notes": ["Band gap in PBEsol-1/2, by VASP, on the structure and in the magnetic order that r²SCAN+U gave: 1.63 eV, direct, at the zone-boundary point k = (0, 0.5, 0.5). Here k is in the reciprocal axes of the conventional cell.", "In plain PBEsol, the valence top's projection on the atoms' orbitals is 50% Fe d and 44% O p. Half an electron was taken from O 2p.", "The radii were scanned on a coarser k-mesh, where plain PBEsol gives a gap of 0.51 eV. With O 2p's potential cut off at 1.29, 1.51 and 1.77 Å, the gap is 1.54, 1.64 and 1.48 eV, against 0.51 without it, so 1.49 Å was taken, at the peak of a curve through those. With Fe 3d's potential cut off at 0.48, 0.56 and 0.66 Å, the gap is 1.61, 1.57 and 1.49 eV, against 1.63 without it, so it was left out.", "With the correction, the projection is 57% Fe d and 37% O p at the valence top, and 91% Fe d at the conduction bottom. Both edges have much Fe d in them. The correction lowers all of a shell's orbitals alike, so the method is unreliable for such a gap.", "Band gap in r²SCAN+U itself, by our DFT code in the ground state: 2.74 eV, direct, at the zone-boundary point k = (0, 0.5, 0.5).", "Moments within atomic spheres in PBEsol-1/2: Fe 3.89 μB (r²SCAN+U has 3.93)."], "on_the_method": {"caveats": ["With the correction, the projection is 57% Fe d and 37% O p at the valence top, and 91% Fe d at the conduction bottom. Both edges have much Fe d in them. The correction lowers all of a shell's orbitals alike, so the method is unreliable for such a gap."]}}, "run_times": {"this_calculation": ["VASP, PBEsol-1/2 ground state and band-edge search, with the coarser runs that choose the correction (20 atoms, 54 k-points, spin-polarised): 69 min on 16 vCPUs (Intel Xeon)."]}}